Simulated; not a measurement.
{"formula": "Sr2Si5N8", "space_group": "Pmn2_1", "property": "the gap in a hybrid whose share of exact exchange follows the crystal's screening", "method": {"name": "a dielectric-dependent hybrid, starting from the crystal as relaxed in r²SCAN", "program": "dft", "run_in": "DD-r²SCANH with spin–orbit coupling", "in_general": "DD-r²SCANH is r²SCAN with a share 1/ε∞ of exact exchange at every range. Elements beyond Ni bring spin–orbit coupling, except beside some lanthanides. Zero-point motion, narrowing wide gaps by up to 1 eV, is omitted. Allowing for both, over 39 solids (Riemelmoser et al., 2026, Nat. Commun. 17, 8323) its mean error was 0.1 eV for gaps under 4.5 eV and 0.4 above. HSE06 rivals it only below 2 eV. The DFT code gives the permittivity and the levels, and our own scripts find the band edges among them.", "caveats": ["This hybrid has no fitted number, but its authors chose r²SCAN as its base by agreement with measured band gaps, and this crystal may have been among those compared."]}, "notes": ["The DFT code calculated the crystal as relaxed in r²SCAN, with no atom moved, in the dielectric-dependent hybrid DD-r²SCANH, which here is r²SCAN with 23.4% exact exchange at every range."], "structure": {"cell": {"a": 5.707, "b": 6.834, "c": 9.331}, "sites": [["Sr", "2a", 0, 0.117, 0], ["Sr", "2a", 0, 0.1285, 0.3682], ["Si", "2a", 0, 0.5801, 0.9071], ["Si", "2a", 0, 0.5982, 0.4663], ["Si", "2a", 0, 0.9453, 0.6907], ["Si", "4b", 0.2482, 0.6672, 0.1854], ["N", "2a", 0, 0.414, 0.5951], ["N", "2a", 0, 0.5746, 0.0965], ["N", "2a", 0, 0.8093, 0.8462], ["N", "2a", 0, 0.8255, 0.5299], ["N", "4b", 0.2473, 0.0872, 0.6964], ["N", "4b", 0.2494, 0.5559, 0.3573]], "relaxed_in": "r²SCAN", "starting_structure": "a calculated one from the Materials Project"}, "values": {"band_gap_by_DD-r²SCANH_in_eV": 5.35, "excess_of_the_least_direct_gap_over_the_band_gap_by_DD-r²SCANH_in_eV": 0.05, "electronic_permittivity_by_r²SCAN": 4.27}, "notes_on_the_results": {"notes": ["That share is the inverse of the electronic permittivity, which by perturbation theory in r²SCAN is 4.27, the mean of the principal values 4.23, 4.24 and 4.32.", "Band gap in DD-r²SCANH, with spin–orbit coupling: 5.35 eV, indirect, from a point near k = (0, 0.2, 0) to Γ. At their nearest, the two edges' k-points lie 0.18 Å⁻¹ apart. The least direct gap is 5.40 eV, at Γ. Without the coupling the band gap is 5.36 eV. The change that the coupling makes was found on a coarser k-mesh. Here k is in the reciprocal axes of the conventional cell."]}, "run_times": {"this_calculation": ["r²SCAN DFPT permittivity and Born charges with their ground state (30 atoms, 36 k-points, further k-points of its own for the field's response): 32 s on 16 vCPUs (AMD EPYC).", "r²SCAN-based global hybrid single point with band energies, 2 runs (30 atoms, bands at 8 k-points): 86 s (12 k-points) and 91 s (18 k-points) on 16 vCPUs (AMD EPYC).", "r²SCAN+SOC single point with band energies (30 atoms, 24 k-points, with a search for the band edges over many further k-points): 35 s on 16 vCPUs (AMD EPYC).", "r²SCAN-based global hybrid+SOC single point with band energies (30 atoms, 12 k-points, bands at 2 k-points): 3.3 min on 32 vCPUs (AMD EPYC).", "Together these used 2.8 vCPU-hours."]}}